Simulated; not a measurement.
{"formula": "CsFe2GeI8", "space_group": "P1", "property": "orbital make-up of the electronic states", "method": {"name": "r²SCAN+U+rVV10 (U = 2.5 eV on Fe), with Löwdin's projections of the states", "program": "our DFT code", "known_error": "In our tests on eleven compounds of Cr to Ni, VASP's U, which acts on other orbitals than our DFT code's, gave the d states 1 to 9 points more of the valence edge, in one made the lowest empty state another band's, and moved the d states' centre up by up to 0.4 eV and the anion's p down by up to 0.6 in the five where those were compared, while another choice of orbitals often changes a share by 10 to 60% of itself."}, "notes": ["Our DFT code projects the states on free atoms' orbitals, made orthogonal by Löwdin's method, and our own script averages over energy, so counts and shares are approximate.", "A shell's centre is the mean energy of the middle 80% of its filled states, over all its element's atoms, and its marks are the means around their 10% and 90% points. Its count includes its share of the bonds, so a formally empty shell has one too.", "Energies are from the valence-band top, and states are counted down to −12 eV, or −17 for Cs 5p, Ge 4s, Ge 4p and I 5p. A shell may have gaps between its marks, so its centre is a mean and needn't be a level. Weight in a distant band can pull a mark far out, and the centre too.", "The U lowers the filled states of the shell that it acts on and raises the empty ones, so these figures depend on its size.", "The shares of the highest filled and the lowest empty state are means over any states that are degenerate with them. Those within 0.3 eV can differ, since a flatter band nearby can outweigh that state.", "The rest of the states lies in shells that aren't named, such as most elements' outer s, or in no orbital, as between the atoms. Most metals' empty p shells aren't projected on, so their neighbours' counts and shares take in part of that weight.", "The empty d shell of Cs isn't projected on, so the other atoms' shares take in part of that weight.", "These states are calculated without spin–orbit coupling, which would split Cs 5p and I 5p.", "The remaining notes are on the crystal's structure and ground state.", "In our tests on five chlorides and bromides, the gap in r²SCAN with a U was up to 1.5 eV too narrow.", "r²SCAN+U+rVV10 can choose the wrong magnetic order, or give one to a crystal that really has none.", "With a U, an order of the d orbitals can distort a crystal far more than it really does."], "caution": "The crystal's structure or ground state is in some doubt; see the notes after the results.", "structure": {"cell": {"a": 7.172, "b": 7.21, "c": 10.664, "alpha": 81.57, "beta": 81.52, "gamma": 69.3}, "sites": [["Cs", "1a", 0, 0, 0], ["Fe", "1a", 0.3899, 0.4259, 0.2878], ["Fe", "1a", 0.5999, 0.6421, 0.7105], ["Ge", "1a", 0.9824, 0.0122, 0.5167], ["I", "1a", 0.1984, 0.7257, 0.7045], ["I", "1a", 0.2482, 0.2806, 0.4956], ["I", "1a", 0.2839, 0.8078, 0.2944], ["I", "1a", 0.2992, 0.3548, 0.0816], ["I", "1a", 0.6358, 0.7311, 0.9305], ["I", "1a", 0.7055, 0.2424, 0.7105], ["I", "1a", 0.7439, 0.7833, 0.4884], ["I", "1a", 0.774, 0.3146, 0.2856]], "relaxed_in": "r²SCAN+U+rVV10 (U = 2.5 eV on Fe)", "starting_structure": "a calculated one from the Alexandria database"}, "values": {"filled_shells": {"Cs 5p": {"electrons_per_atom": 6.0, "centre_eV": -7.75, "lower_mark_eV": -7.8, "upper_mark_eV": -7.7}, "Fe 3d": {"electrons_per_atom": 6.2, "centre_eV": -4.85, "lower_mark_eV": -6.5, "upper_mark_eV": -1.2}, "Ge 4s": {"electrons_per_atom": 1.9, "centre_eV": -6.49, "lower_mark_eV": -9.7, "upper_mark_eV": -0.4}, "Ge 4p": {"electrons_per_atom": 1.9, "centre_eV": null, "lower_mark_eV": null, "upper_mark_eV": -1.5}, "I 5p": {"electrons_per_atom": 5.4, "centre_eV": -1.74, "lower_mark_eV": -3.5, "upper_mark_eV": -0.6}}, "shares_within_0.3_eV_of_the_valence_band_top_percent": {"I 5p": 75, "Fe 3d": 12, "Ge 4s": 10, "Ge 4p": 1, "the rest": 1}, "shares_within_0.3_eV_of_the_conduction_band_bottom_percent": {"Fe 3d": 64, "I 5p": 30, "Ge 4p": 1, "Ge 4s": 1, "the rest": 4}, "shares_of_the_highest_filled_state_percent": {"I 5p": 78, "Ge 4s": 15, "Fe 3d": 4, "Ge 4p": 1, "the rest": 1}, "shares_of_the_lowest_empty_state_percent": {"Fe 3d": 65, "I 5p": 29, "Ge 4p": 2, "Ge 4s": 1, "the rest": 4}}, "ground_state": {"method": "r²SCAN+U+rVV10", "program": "our DFT code", "energy_above_hull_meV_per_atom": 101, "magnetic_order": "antiferromagnetic"}, "notes_on_the_results": {"notes": ["Part of Ge 4p lies far down, among the s bands, which pull its lower mark down to −11.4 eV, and can pull its centre too, which comes out at −3.74 eV, so neither is given as a value.", "The highest energy at which Cs 5p holds most of the states is −7.72 eV, and the next band begins 0.10 eV above that.", "The remaining notes are on the crystal's structure and ground state.", "The crystal's relaxation began in space group C2/m with 12 atoms in the primitive cell, and didn't keep that symmetry.", "The electrons with a U may settle in several states, and this is the lowest that a search found in this cell."]}, "run_times": {"this_property": ["Our DFT code, r²SCAN+U+rVV10 single point with density of states (24 atoms, 36 k-points, 240-point k-mesh for the density of states, spin-polarised): 6.7 min on 16 vCPUs (AMD EPYC)."]}}